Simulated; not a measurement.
{"formula": "ScMo2O6", "space_group": "P2_1", "property": "orbital make-up of the electronic states", "method": {"name": "r²SCAN+U (U = 2.7 eV on Mo), with Löwdin's projections of the states", "program": "our DFT code", "known_error": "In our tests on eleven compounds of Cr to Ni, VASP's U, which acts on other orbitals than our DFT code's, gave the d states 1 to 9 points more of the valence edge, in one made the lowest empty state another band's, and moved the d states' centre up by up to 0.4 eV and the anion's p down by up to 0.6 in the five where those were compared, while another choice of orbitals often changes a share by 10 to 60% of itself."}, "notes": ["Our DFT code projects the states on free atoms' orbitals, made orthogonal by Löwdin's method, and our own script averages over energy, so counts and shares are approximate.", "A shell's centre is the mean energy of the middle 80% of its filled states, over all its element's atoms, and its marks are the means around their 10% and 90% points. Its count includes its share of the bonds, so a formally empty shell has one too.", "What a shell has below the lowest energy that is counted, as in the 2s bands of N, O and F, is left out, so its count can be short.", "Energies are from the valence-band top, and states are counted down to −12 eV. A shell may have gaps between its marks, so its centre is a mean and needn't be a level. Weight in a distant band can pull a mark far out, and the centre too.", "The U lowers the filled states of the shell that it acts on and raises the empty ones, so these figures depend on its size.", "The shares of the highest filled and the lowest empty state are means over any states that are degenerate with them. Those within 0.3 eV can differ, since a flatter band nearby can outweigh that state.", "The rest of the states lies in shells that aren't named, such as most elements' outer s, or in no orbital, as between the atoms. Most metals' empty p shells aren't projected on, so their neighbours' counts and shares take in part of that weight.", "The d shell of Sc is wide enough to take in part of the neighbours' states, so its weight in the filled states can be too high.", "The remaining notes are on the crystal's structure and ground state.", "The gap in r²SCAN+U may be too narrow, but a U on Mo or W can also open a gap in a crystal that is really a metal.", "r²SCAN+U can choose the wrong magnetic order, or give one to a crystal that really has none.", "With a U, an order of the d orbitals can distort a crystal far more than it really does."], "caution": "The crystal's structure or ground state is in some doubt; see the notes after the results.", "values": {"filled_shells": {"Sc 3d": {"electrons_per_atom": 1.1, "centre_eV": -4.16, "lower_mark_eV": -5.9, "upper_mark_eV": -2.2}, "Mo 4d": {"electrons_per_atom": 3.6, "centre_eV": -4.28, "lower_mark_eV": -6.8, "upper_mark_eV": -0.6}, "O 2p": {"electrons_per_atom": 4.9, "centre_eV": -3.91, "lower_mark_eV": -6.2, "upper_mark_eV": -2.0}}, "shares_within_0.3_eV_of_the_valence_band_top_percent": {"Mo 4d": 51, "O 2p": 44, "Sc 3d": 1, "the rest": 3}, "shares_within_0.3_eV_of_the_conduction_band_bottom_percent": {"Mo 4d": 69, "O 2p": 24, "Sc 3d": 4, "the rest": 3}, "shares_of_the_highest_filled_state_percent": {"Mo 4d": 53, "O 2p": 43, "Sc 3d": 1, "the rest": 3}, "shares_of_the_lowest_empty_state_percent": {"Mo 4d": 72, "O 2p": 17, "Sc 3d": 8, "the rest": 3}}, "structure": {"cell": {"a": 5.673, "b": 4.685, "c": 7.884, "beta": 92.06}, "sites": [["Sc", "2a", 0.2471, 0, 0.4994], ["Mo", "2a", 0.0832, 0.512, 0.8347], ["Mo", "2a", 0.425, 0.5086, 0.1751], ["O", "2a", 0.0547, 0.6817, 0.6106], ["O", "2a", 0.1237, 0.3132, 0.0638], ["O", "2a", 0.2161, 0.7904, 0.2497], ["O", "2a", 0.2885, 0.201, 0.7392], ["O", "2a", 0.3945, 0.7162, 0.9367], ["O", "2a", 0.4472, 0.3162, 0.3897]], "relaxed_in": "r²SCAN+U (U = 2.7 eV on Mo)", "starting_structure": "a calculated one from the Open Quantum Materials Database"}, "ground_state": {"method": "r²SCAN+U", "program": "our DFT code", "energy_above_hull_meV_per_atom": 33, "magnetic_order": "antiferromagnetic"}, "notes_on_the_results": {"notes": ["The remaining notes are on the crystal's structure and ground state.", "The crystal's relaxation began in space group P2_1/c with 18 atoms in the primitive cell, and didn't keep that symmetry.", "The electrons with a U may settle in several states, and this is the lowest that a search found in this cell.", "A U works against bonds between atoms of Mo or W, and favours moments in their place: in our tests with r²SCAN, it removed the pairs of MoO₂'s measured structure, and took the real La₂Mo₂O₇ from 9 to 67 meV per atom above the hull. Here such atoms have moments and lie near enough to bond, so those moments, the structure and any gap may be false, and the crystal may seem more stable than it is."]}, "run_times": {"this_property": ["Our DFT code, r²SCAN+U single point with density of states (36 atoms, 90 k-points, 480-point k-mesh for the density of states, spin-polarised): 6.7 min on 16 vCPUs (Intel Xeon)."]}}